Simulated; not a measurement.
{"formula": "Li4Al3Si3O12Cl", "space_group": "P-43n", "property": "orbital make-up of the electronic states", "method": {"name": "r²SCAN, with Löwdin's projections of the states", "program": "our DFT code", "known_error": "In our tests on 61 crystals, our DFT code and VASP agreed within 0.05 eV on a centre and 1 point on a share nine times in ten, but another choice of orbitals often changes a share by 10 to 60% of itself, and typically moves a centre by 0.1 eV, or by 0.3 for an early metal's d and 0.7 for a metal's p."}, "notes": ["Our DFT code projects the states on free atoms' orbitals, made orthogonal by Löwdin's method, and our own script averages over energy, so counts and shares are approximate.", "A shell's centre is the mean energy of the middle 80% of its filled states, over all its element's atoms, and its marks are the means around their 10% and 90% points. Its count includes its share of the bonds, so a formally empty shell has one too.", "What a shell has below the lowest energy that is counted, as in the 2s bands of N, O and F, is left out, so its count can be short.", "Energies are from the valence-band top, and states are counted down to −12 eV. A shell may have gaps between its marks, so its centre is a mean and needn't be a level. Weight in a distant band can pull a mark far out, and the centre too.", "The shares of the highest filled and the lowest empty state are means over any states that are degenerate with them. Those within 0.3 eV can differ, since a flatter band nearby can outweigh that state.", "The remaining notes are on the crystal's structure and ground state.", "The gap in r²SCAN is typically 20 to 30% too narrow, by our tests."], "caution": "Some of these results are doubtful; see the notes after them.", "values": {"filled_shells": {"Al 3p": {"electrons_per_atom": 0.7, "centre_eV": -3.23, "lower_mark_eV": -5.2, "upper_mark_eV": -1.1}, "Si 3p": {"electrons_per_atom": 0.9, "centre_eV": -3.74, "lower_mark_eV": -4.8, "upper_mark_eV": -1.9}, "O 2p": {"electrons_per_atom": 5.2, "centre_eV": -2.13, "lower_mark_eV": -5.0, "upper_mark_eV": -0.4}, "Cl 3p": {"electrons_per_atom": 5.7, "centre_eV": -0.07, "lower_mark_eV": -0.5, "upper_mark_eV": 0.0}}, "shares_within_0.3_eV_of_the_valence_band_top_percent": {"Cl 3p": 54, "O 2p": 43, "the rest": 2}, "shares_within_0.3_eV_of_the_conduction_band_bottom_percent": {"O 2p": 2, "Al 3p": 1, "the rest": 96}, "shares_of_the_highest_filled_state_percent": {"Cl 3p": 75, "O 2p": 23, "the rest": 2}, "shares_of_the_lowest_empty_state_percent": {"O 2p": 1, "the rest": 99}}, "structure": {"cell": {"a": 8.425}, "sites": [["Li", "8e", 0.1743, 0.1743, 0.1743], ["Al", "6c", 0.25, 0.5, 0], ["Si", "6d", 0.25, 0, 0.5], ["O", "24i", 0.0927, 0.3683, 0.6433], ["Cl", "2a", 0, 0, 0]], "relaxed_in": "r²SCAN", "starting_structure": "a calculated one from the Materials Project"}, "ground_state": {"method": "r²SCAN", "program": "our DFT code", "energy_above_hull_meV_per_atom": 5, "magnetic_order": "none"}, "notes_on_the_results": {"notes": ["The rest of the states lies in shells that aren't named, such as most elements' outer s, or in no orbital, as between the atoms. At the conduction-band bottom it is so large that the named shells are a poor description. Most metals' empty p shells aren't projected on, so their neighbours' counts and shares take in part of that weight."]}, "run_times": {"this_property": ["Our DFT code, r²SCAN single point with density of states (46 atoms, 3×3×3 k-mesh, 7×7×7 k-mesh for the density of states): 28 s on 16 vCPUs (AMD EPYC)."]}}